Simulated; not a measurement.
{"formula": "Ag2WO4", "space_group": "Pnnm", "property": "band gap", "method": {"name": "HSE06, without phonons or spin–orbit coupling, but for the values that name the coupling", "program": "dft", "known_error": "In our tests on 25 oxides of early transition metals to which it gave 2 to 4 eV, HSE06 missed the measured gap, mostly an edge of absorption, by 0.4 eV on average, and was usually too wide."}, "notes": ["HSE06's band edges were sought on its k-mesh, at points where the ground state's bands lie at or near their edges, and where its own levels pointed to a narrower gap. So a place that symmetry doesn't fix is usually taken from those bands, and is only rough.", "The change that spin–orbit coupling makes to the gap is from HSE06 made self-consistent with it.", "Coordinates of k are in the reciprocal axes of the conventional cell."], "structure": {"cell": {"a": 6.169, "b": 10.136, "c": 12.125}, "sites": [["Ag", "2a", 0, 0, 0], ["Ag", "2c", 0, 0.5, 0], ["Ag", "4e", 0, 0, 0.2818], ["Ag", "8h", 0.0117, 0.2456, 0.1491], ["W", "4f", 0, 0.5, 0.3558], ["W", "4g", 0.4858, 0.7262, 0], ["O", "4g", 0.2961, 0.3896, 0], ["O", "4g", 0.3391, 0.916, 0], ["O", "8h", 0.1655, 0.6535, 0.3896], ["O", "8h", 0.1823, 0.1748, 0.3867], ["O", "8h", 0.1857, 0.4228, 0.2637]], "relaxed_in": "r²SCAN", "starting_structure": "a calculated one from the Materials Project"}, "values": {"band_gap_eV": 2.9, "gap_type": "indirect, but nearly direct", "valence_top_at": "near k = (0, 0.26, 0)", "conduction_bottom_at": "zone-boundary point k = (0, 0.5, 0)", "least_direct_gap_eV": 2.92, "least_direct_gap_at": "near k = (0, 0.39, 0)", "band_gap_with_spin_orbit_eV": 2.85, "least_direct_gap_with_spin_orbit_eV": 2.86}, "measured": ["Measured on Ag2WO4 (Fd-3m): band gap 3.21 eV (powder, diffuse reflectance).", "Measured on Ag2WO4 (β): optical gap 2.93 eV (powder, UV-vis diffuse reflectance)."], "ground_state": {"method": "r²SCAN", "program": "dft", "energy_above_hull_meV_per_atom": 0, "band_gap_eV": 1.87, "band_gap_with_spin_orbit_eV": 1.81, "magnetic_order": "none"}, "notes_on_the_results": {"notes": ["At their nearest, the two edges' k-points lie 0.15 Å⁻¹ apart.", "The remaining notes are on the crystal's structure and ground state.", "The crystal's relaxation began in space group Pnn2 with 56 atoms in the primitive cell, and ended within 0.03 Å of the higher symmetry of space group Pnnm."]}, "run_times": {"this_property": ["HSE06 single point with band energies (56 atoms, 8 k-points, bands at 6 k-points): 45 s on 32 vCPUs (AMD EPYC).", "HSE06 single point with band energies (56 atoms, 8 k-points, bands at 3 k-points): 55 s on 32 vCPUs (AMD EPYC).", "HSE06+SOC single point with band energies (56 atoms, 8 k-points, bands at 3 k-points): 7.8 min on 32 vCPUs (AMD EPYC).", "Together these used 5.1 vCPU-hours."]}}